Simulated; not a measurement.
{"formula": "NbV5Ir2", "space_group": "P-4m2", "property": "optical response and colour of a metal", "method": {"name": "r²SCAN", "program": "dft", "known_error": "In our tests on 21 metals, its reflectance near 633 nm missed the measured one by 4 percentage points in the median, but by 19 to 28 in copper, TiN and AuAl₂, and in an earlier test by 38 in VN."}, "notes": ["The spectrum is that of independent particles, without local fields or spin–orbit coupling. The free electrons' damping isn't calculated, but taken as 0.1 eV. The transitions between bands are smeared by 0.1 eV, and their lifetimes, which would smooth peaks and dips, are left out.", "A reflectance is a flat surface's at normal incidence, and the colour is that of its mirror reflection in daylight. They and ε are means over polarisations. The film is free-standing and has that mean ε, and the sunlight is AM1.5G. The sphere is far smaller than the wavelength, and a value for a range is a mean over photon energy.", "The lowest plasmon is taken as the first energy at which ε₁ rises through zero with an ε₂ under 2, or under 5 if that zero is sharp. The strongest peak of energy loss can lie far higher. Over 8 eV ε₁ often grazes zero, so the plasmon can be many eV wide, and another zero could have counted. Its energy hasn't been tested against measurement."], "values": {"unscreened_plasma_energy_of_free_electrons_eV": 3.94, "polarisation_of_plasmon_and_onset": "none, as they are those of the mean ε", "lowest_plasmon_eV": 10.56, "interband_onset_eV": null, "reflectance_percent": {"450 nm": 63, "550 nm": 66, "633 nm": 66, "650 nm": 67}, "permittivity_at_633_nm": {"ε1": -4.9, "ε2": 41}, "interband_ε2": {"0.5 eV": 74, "0.75 eV": 88, "1 eV": 58, "1.25 eV": 47, "1.5 eV": 47, "2 eV": 40, "3 eV": 18, "5 eV": 11}, "plasmonic_quality_−ε1/ε2_at_633_nm": 0.12, "colour_CIELAB": {"L*": 85, "a*": 0, "b*": 3, "C*": 3}, "sunlight_absorbed_by_an_opaque_piece_percent": 34, "daylight_through_a_10_nm_film_percent": 11, "width_of_hyperbolic_range_eV": 0.0, "absorption_of_a_small_sphere_in_water_um2_per_um3": {"400 to 700 nm": 9.8, "700 to 1350 nm": 2.8}, "mean_interband_ε2_from_800_to_2500_nm": 63}, "structure": {"cell": {"a": 4.822, "c": 4.849}, "sites": [["Nb", "1a", 0, 0, 0], ["V", "1d", 0, 0, 0.5], ["V", "4k", 0.2521, 0.5, 0.2533], ["Ir", "2g", 0, 0.5, 0.7437]], "relaxed_in": "r²SCAN", "starting_structure": "a calculated one from the Open Quantum Materials Database"}, "ground_state": {"method": "r²SCAN", "program": "dft", "energy_above_hull_meV_per_atom": 40, "magnetic_order": "none"}, "notes_on_the_results": {"notes": ["The free electrons' plasma energy is 3.94 eV (3.9 across c and 4.0 along c). The mean ε₁ first rises through zero at 0.47 eV, but with an ε₂ of 89 that is too damped to count as a plasmon. The lowest zero that is sharp, or has little loss, is the plasmon at 10.56 eV.", "The mean ε₂ of the transitions between bands is already over 1 at 0.3 eV, the lowest energy that is looked at, so no onset is given. A clear window, in which it stays under 1 just above the plasmon, is looked for only where the plasmon lies under 5 eV.", "The absorption of a small sphere of it in water has no strong, clear peak between 0.5 and 5 eV, but rises to 44 μm² per μm³ by 5 eV. The sphere's plasmon needs ε₁ near −3.5 and a small ε₂.", "From 3.63 eV to 3.76 eV, ε₁ is negative for one polarisation and positive for another, and that is the widest of several such stretches. But to count as hyperbolic it has to be larger in size than ε₂ in both, and no such range is 0.05 eV wide. Within that stretch it comes nearest at 3.68 eV, where ε is −2.5 + 20i across c and 0.50 + 19i along c."]}, "run_times": {"this_property": ["r²SCAN single point with independent-particle optics (8 atoms, 588 k-points, 294-point k-mesh for the optics, 134 bands, k·p interpolation between the k-points): 42 s on 4 vCPUs (AMD EPYC)."]}}